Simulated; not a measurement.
{"material": "amorphous Al₀.₇Ga₀.₃O₁.₅ on monolayer WSe₂", "family": "amorphous insulators on monolayer channels", "design": {"channel": "WSe2", "host": "Al", "guest": "Ga", "share": 0.3, "nitrogen": 0}, "what": "one periodic stack of amorphous Al₀.₇Ga₀.₃O₁.₅ and monolayer WSe₂, with two interfaces", "formula": "Al42Ga18W12H8O94Se24", "method": "A stack is periodic, with one perfect trigonal prismatic sheet of 12 formula units between the two faces of a film of the insulator. The film was melted and quenched alone by the learned potential PET-MAD, with every mass set to 25 u, and four hydrogens on each face, which extra anions balance (two H₂O in an oxide). Restraints kept it within 21 Å, the anions apart, and each hydrogen on an anion near its face. That potential, with D3's dispersion, laid the sheet on the film and set the stack's height. Then r²SCAN+rVV10 relaxed its atoms for up to about eight steps at Γ, and r²SCAN at one other k-point lined up the sheet and the film's middle by the potentials at their atoms. The insulator's edges are medians over 6 cells of the glass alone, which PET-MAD quenched and r²SCAN relaxed. They are from PBE0 with 1/ε∞ of exact exchange, in one snapshot of PET-MAD's zero-point and 300 K vibrations. The sheet is cut from the 2H crystal, as r²SCAN+rVV10 relaxes that. Its edges are the free sheet's in HSE06, each moved as spin–orbit coupling moves r²SCAN's. The code is our DFT code, but for the crystal, the spin–orbit shifts and the glass's ε∞, which are VASP's.", "check_against_measurements": {"summary": "This method failed its check, against 20 barriers for holes by photoemission on MoS₂ and WS₂ of one or more layers. A change of insulator was 1.31 eV off (root mean square), where 0.5 was allowed and predicting no change gives 1.28. The values were 1.0 eV off, and the worst, one each of TiO₂ and ZnO, 2.5 eV. Three changes of channel on silica were 0.95 eV off, against 0.57. Six conduction edges by internal photoemission were from 0.4 eV too low to 1.4 eV too high. These figures are from before hydrogen was tethered to the anions in the melt. The channel's gap, which the barrier for electrons subtracts, is unchecked, as are the density, the permittivity and the bonds.", "properties": {}}, "caveats": ["The barriers rest on the dipoles of the film's faces, which the potential and the assumed amount of hydrogen set, and the standard errors leave that out. The potential feels no long-range field, and nothing keeps a film unpolarised. So a stack's barriers are for the film's middle, between faces whose own can differ by 2 eV. An insulator that is grown on a sheet may meet it quite differently, and its screening of the sheet's gap isn't included.", "A stack has a gap if r²SCAN gives it over 0.3 eV at its one k-point. The others are averaged in, and the mean is unsound if they are the majority.", "By our own rule, a cell is partly crystallised if its cations' strongest Bragg peak is over half a perfect crystal's. Glassy ones have 0.15 to 0.4 of it, and some lie between.", "The hybrid's gaps of these glasses can miss those of real films by about 2 eV either way. Silica's is 9.9 eV against a measured 8.9 (Afanas'ev and Stesmans, 2000).", "The quick quench leaves defects in some films, such as molecules of water, or silicon with under four anions."], "this_stack": {"electron_barrier_ev": -0.151, "hole_barrier_ev": 4.598, "r2scan_gap_at_one_k_point_ev": 1.738}, "mean_of_all_stacks": {"electron_barrier_ev": 0.31, "hole_barrier_ev": 4.136, "percent_with_a_gap": 100.0}, "partly_crystallised": false, "strongest_bragg_peak_of_the_cations": 0.208, "closest_pair_across_without_hydrogen": {"atoms": "Se–O", "angstrom": 2.89}, "hydrogens_on_no_anion": 0, "oxygens_with_two_or_more_hydrogens": 0, "quench_ps": 14.7, "structure_from_learned_potential": {"lattice_angstrom": [[11.424, 0.0, 0.0], [-5.712, 9.894, 0.0], [0.0, 0.0, 26.673]], "sites_fractional": [["W", 0.1609, 0.6647, 0.0613], ["Se", 0.828, 0.3311, 0.9988], ["Se", 0.8281, 0.3302, 0.1227], ["W", 0.3281, 0.9978, 0.0614], ["Se", 0.9943, 0.6648, 0.9988], ["Se", 0.9936, 0.6633, 0.1241], ["W", 0.1616, 0.1647, 0.0616], ["Se", 0.8298, 0.8318, 0.0006], ["Se", 0.8279, 0.8308, 0.1241], ["W", 0.3276, 0.498, 0.0614], ["Se", 0.9949, 0.1639, 0.9991], ["Se", 0.9953, 0.1651, 0.1242], ["W", 0.4941, 0.8306, 0.0613], ["Se", 0.1614, 0.4982, 0.9988], ["Se", 0.1609, 0.498, 0.1238], ["W", 0.4936, 0.3301, 0.0614], ["Se", 0.1615, 0.9978, 0.9992], ["Se", 0.1621, 0.9984, 0.1242], ["W", 0.6606, 0.6644, 0.0614], ["Se", 0.3281, 0.3311, 0.9989], ["Se", 0.328, 0.3318, 0.1239], ["W", 0.8289, 0.9986, 0.062], ["Se", 0.4952, 0.6643, 0.9989], ["Se", 0.4946, 0.6644, 0.1238], ["W", 0.6608, 0.1637, 0.0609], ["Se", 0.3279, 0.8312, 0.999], ["Se", 0.3277, 0.831, 0.1238], ["W", 0.8279, 0.4978, 0.0613], ["Se", 0.4943, 0.1643, 0.9986], ["Se", 0.4954, 0.1648, 0.1237], ["W", 0.9962, 0.8315, 0.0621], ["Se", 0.6602, 0.4965, 0.9997], ["Se", 0.6605, 0.4982, 0.1229], ["W", 0.9954, 0.3311, 0.0612], ["Se", 0.6618, 0.9971, 0.9991], ["Se", 0.6609, 0.9977, 0.1237], ["Al", 0.4692, 0.9853, 0.5319], ["Al", 0.7525, 0.6065, 0.7322], ["O", 0.2013, 0.4862, 0.5416], ["O", 0.5425, 0.2676, 0.6584], ["O", 0.6235, 0.9997, 0.5531], ["Al", 0.7235, 0.9786, 0.6003], ["O", 0.0429, 0.545, 0.734], ["O", 0.8372, 0.588, 0.784], ["O", 0.0118, 0.2497, 0.3918], ["O", 0.1493, 0.2817, 0.6147], ["Al", 0.9042, 0.0851, 0.4135], ["O", 0.9315, 0.6939, 0.4843], ["O", 0.5762, 0.5379, 0.7417], ["Ga", 0.9665, 0.3932, 0.3966], ["Al", 0.1306, 0.4011, 0.4852], ["Al", 0.3783, 0.4551, 0.7264], ["O", 0.0609, 0.4487, 0.6309], ["O", 0.4542, 0.0024, 0.8003], ["Al", 0.3645, 0.4084, 0.4342], ["O", 0.7572, 0.4544, 0.2154], ["Ga", 0.9256, 0.8314, 0.4463], ["O", 0.8883, 0.2947, 0.72], ["Ga", 0.6377, 0.1947, 0.3484], ["Al", 0.1265, 0.699, 0.7687], ["O", 0.0961, 0.2362, 0.505], ["Al", 0.919, 0.9953, 0.3028], ["Ga", 0.3003, 0.8308, 0.6289], ["Ga", 0.0952, 0.3123, 0.3249], ["O", 0.9608, 0.7931, 0.3839], ["O", 0.7112, 0.6669, 0.9126], ["O", 0.4823, 0.1348, 0.5608], ["O", 0.0803, 0.6482, 0.8294], ["O", 0.8279, 0.7731, 0.704], ["O", 0.337, 0.2187, 0.3328], ["O", 0.5687, 0.4695, 0.8475], ["O", 0.8302, 0.9673, 0.8902], ["O", 0.185, 0.3571, 0.7083], ["O", 0.5642, 0.4986, 0.2816], ["O", 0.7848, 0.1094, 0.6411], ["O", 0.3031, 0.6919, 0.3783], ["O", 0.8081, 0.5968, 0.3066], ["Al", 0.358, 0.1626, 0.3923], ["Al", 0.787, 0.7632, 0.638], ["O", 0.9466, 0.9464, 0.7938], ["O", 0.1643, 0.8675, 0.6432], ["Al", 0.1435, 0.6334, 0.346], ["O", 0.2444, 0.6541, 0.2845], ["Ga", 0.7814, 0.1317, 0.518], ["O", 0.3214, 0.8618, 0.5604], ["O", 0.4315, 0.7178, 0.5063], ["O", 0.4531, 0.8794, 0.6658], ["Ga", 0.8069, 0.805, 0.8684], ["Al", 0.6908, 0.425, 0.6433], ["Al", 0.6133, 0.0707, 0.4356], ["O", 0.9962, 0.0139, 0.4443], ["Al", 0.5522, 0.5722, 0.8055], ["O", 0.4097, 0.5321, 0.6107], ["O", 0.826, 0.9807, 0.3613], ["Al", 0.9282, 0.9455, 0.7299], ["O", 0.0032, 0.5903, 0.3905], ["Al", 0.6406, 0.3662, 0.8397], ["O", 0.9609, 0.7897, 0.8596], ["Al", 0.1814, 0.95, 0.7032], ["Al", 0.6192, 0.5784, 0.4073], ["O", 0.7391, 0.7312, 0.4583], ["O", 0.3057, 0.2323, 0.4444], ["Al", 0.1943, 0.2176, 0.6708], ["O", 0.7739, 0.393, 0.5931], ["Al", 0.0745, 0.9169, 0.8153], ["Al", 0.4552, 0.9462, 0.736], ["O", 0.7718, 0.0713, 0.4527], ["O", 0.2518, 0.1242, 0.6239], ["Al", 0.112, 0.9583, 0.5961], ["O", 0.7807, 0.3036, 0.3953], ["O", 0.6967, 0.7056, 0.3641], ["Ga", 0.3669, 0.6278, 0.3245], ["O", 0.0043, 0.4409, 0.4637], ["O", 0.9164, 0.2875, 0.5497], ["O", 0.2463, 0.9923, 0.3969], ["O", 0.2932, 0.6644, 0.6128], ["O", 0.9995, 0.1676, 0.2867], ["O", 0.6847, 0.5794, 0.6313], ["O", 0.7005, 0.4407, 0.4956], ["Ga", 0.8563, 0.4297, 0.7508], ["O", 0.5543, 0.196, 0.8619], ["O", 0.6703, 0.2091, 0.4869], ["O", 0.2304, 0.0415, 0.8336], ["Al", 0.6942, 0.6837, 0.2985], ["O", 0.1008, 0.8416, 0.7555], ["O", 0.1329, 0.7779, 0.3203], ["O", 0.2862, 0.4364, 0.3115], ["Ga", 0.1538, 0.1178, 0.4841], ["O", 0.6341, 0.2856, 0.2972], ["O", 0.5154, 0.3657, 0.5747], ["O", 0.4655, 0.4541, 0.3789], ["O", 0.2925, 0.7691, 0.7478], ["Al", 0.2278, 0.473, 0.6061], ["Al", 0.4149, 0.3896, 0.3181], ["O", 0.5398, 0.8457, 0.7562], ["O", 0.6481, 0.6511, 0.5413], ["O", 0.8116, 0.0035, 0.7293], ["Al", 0.7724, 0.1263, 0.7039], ["O", 0.0387, 0.5893, 0.547], ["Ga", 0.2635, 0.6773, 0.5387], ["O", 0.7975, 0.489, 0.8802], ["Ga", 0.7038, 0.9117, 0.7855], ["Al", 0.8714, 0.618, 0.3675], ["O", 0.5425, 0.7389, 0.3095], ["O", 0.0911, 0.0459, 0.6998], ["Al", 0.4229, 0.2069, 0.6066], ["O", 0.6759, 0.7503, 0.8151], ["Al", 0.9241, 0.6242, 0.8428], ["Ga", 0.6354, 0.3029, 0.5426], ["O", 0.4638, 0.9496, 0.4659], ["O", 0.9393, 0.8722, 0.6103], ["O", 0.057, 0.4511, 0.335], ["Al", 0.5483, 0.5309, 0.5868], ["Al", 0.3796, 0.7643, 0.4431], ["O", 0.3569, 0.2982, 0.7021], ["O", 0.3829, 0.5348, 0.7901], ["O", 0.3958, 0.6065, 0.6992], ["O", 0.6562, 0.8109, 0.6265], ["O", 0.082, 0.0016, 0.3159], ["O", 0.8606, 0.0364, 0.5554], ["O", 0.4888, 0.2524, 0.7805], ["O", 0.5153, 0.53, 0.4639], ["O", 0.7293, 0.51, 0.4061], ["O", 0.2147, 0.7072, 0.4725], ["Al", 0.7538, 0.6149, 0.5013], ["Al", 0.6867, 0.3503, 0.4371], ["O", 0.5333, 0.215, 0.4067], ["O", 0.3571, 0.0377, 0.7118], ["O", 0.7482, 0.3233, 0.8016], ["O", 0.6267, 0.1029, 0.7348], ["O", 0.7764, 0.4814, 0.6994], ["O", 0.6046, 0.0298, 0.3708], ["Ga", 0.6426, 0.8447, 0.3653], ["O", 0.2475, 0.4561, 0.4381], ["Al", 0.4538, 0.2183, 0.7177], ["Al", 0.6926, 0.4466, 0.2744], ["O", 0.7225, 0.0558, 0.8246], ["Ga", 0.0599, 0.412, 0.6987], ["O", 0.8096, 0.8426, 0.2747], ["Al", 0.0377, 0.6127, 0.4802], ["Al", 0.1181, 0.9016, 0.3567], ["Ga", 0.3876, 0.6832, 0.7598], ["Al", 0.5673, 0.6992, 0.4851], ["O", 0.5453, 0.7795, 0.425], ["Al", 0.4001, 0.1113, 0.8245], ["Ga", 0.4674, 0.7197, 0.6456], ["Al", 0.6299, 0.1402, 0.8047], ["Ga", 0.0134, 0.198, 0.5689], ["Al", 0.9505, 0.4395, 0.5814], ["O", 0.1433, 0.0068, 0.5333], ["H", 0.2005, 0.5829, 0.2601], ["H", 0.1757, 0.8005, 0.2879], ["H", 0.7442, 0.37, 0.2034], ["H", 0.1643, 0.0917, 0.3132], ["H", 0.7828, 0.9513, 0.9216], ["H", 0.6402, 0.5893, 0.8941], ["H", 0.7676, 0.5328, 0.9045], ["H", 0.7705, 0.0552, 0.8553]]}, "structure_after_r2scan": {"lattice_angstrom": [[11.424, 0.0, 0.0], [-5.712, 9.894, 0.0], [0.0, 0.0, 26.673]], "sites_fractional": [["W", 0.1454, 0.6414, 0.0672], ["Se", 0.8128, 0.3078, 0.0046], ["Se", 0.8122, 0.307, 0.1287], ["W", 0.313, 0.9751, 0.0674], ["Se", 0.979, 0.6421, 0.0045], ["Se", 0.9789, 0.6407, 0.13], ["W", 0.1457, 0.1412, 0.0678], ["Se", 0.8145, 0.8101, 0.0062], ["Se", 0.8125, 0.8076, 0.1304], ["W", 0.313, 0.4753, 0.0674], ["Se", 0.9798, 0.1415, 0.005], ["Se", 0.98, 0.1421, 0.1307], ["W", 0.4792, 0.8075, 0.0674], ["Se", 0.1462, 0.4749, 0.0047], ["Se", 0.1462, 0.4753, 0.13], ["W", 0.4786, 0.3072, 0.0672], ["Se", 0.1461, 0.9749, 0.0049], ["Se", 0.1466, 0.9749, 0.1304], ["W", 0.6455, 0.6415, 0.0671], ["Se", 0.312, 0.3077, 0.0048], ["Se", 0.3129, 0.3084, 0.1301], ["W", 0.8135, 0.976, 0.0682], ["Se", 0.4795, 0.6414, 0.0045], ["Se", 0.4796, 0.6415, 0.1302], ["W", 0.6449, 0.1405, 0.067], ["Se", 0.3126, 0.8082, 0.0047], ["Se", 0.3123, 0.8077, 0.1299], ["W", 0.8123, 0.4751, 0.0671], ["Se", 0.4787, 0.1409, 0.0043], ["Se", 0.4796, 0.1416, 0.1301], ["W", 0.9804, 0.8083, 0.0679], ["Se", 0.6446, 0.4737, 0.0048], ["Se", 0.6447, 0.4748, 0.1292], ["W", 0.9802, 0.3079, 0.0673], ["Se", 0.6462, 0.9742, 0.0049], ["Se", 0.6452, 0.9747, 0.1302], ["Al", 0.4713, 0.9897, 0.5304], ["Al", 0.7568, 0.6097, 0.7311], ["O", 0.204, 0.4914, 0.5405], ["O", 0.5443, 0.2692, 0.6559], ["O", 0.6256, 0.0042, 0.5515], ["Al", 0.7258, 0.9823, 0.5985], ["O", 0.0448, 0.5476, 0.7334], ["O", 0.8412, 0.5902, 0.7828], ["O", 0.0162, 0.2589, 0.3907], ["O", 0.151, 0.285, 0.6127], ["Al", 0.9084, 0.0936, 0.4115], ["O", 0.9355, 0.6991, 0.4833], ["O", 0.5807, 0.5408, 0.7404], ["Ga", 0.9725, 0.4045, 0.3945], ["Al", 0.1336, 0.4077, 0.4837], ["Al", 0.3828, 0.458, 0.7246], ["O", 0.0633, 0.4519, 0.6301], ["O", 0.4535, 0.0044, 0.7985], ["Al", 0.3693, 0.4173, 0.4322], ["O", 0.7917, 0.4711, 0.2207], ["Ga", 0.9325, 0.8408, 0.4465], ["O", 0.8898, 0.2968, 0.7189], ["Ga", 0.6409, 0.2035, 0.3476], ["Al", 0.1299, 0.7032, 0.7675], ["O", 0.1003, 0.243, 0.5034], ["Al", 0.9224, 0.0034, 0.3009], ["Ga", 0.3028, 0.8347, 0.6284], ["Ga", 0.1017, 0.3214, 0.3231], ["O", 0.967, 0.8016, 0.3841], ["O", 0.7089, 0.6556, 0.9149], ["O", 0.4848, 0.1394, 0.5584], ["O", 0.0841, 0.6551, 0.8281], ["O", 0.8301, 0.7751, 0.7018], ["O", 0.3388, 0.2256, 0.3315], ["O", 0.5715, 0.4686, 0.8454], ["O", 0.8266, 0.9633, 0.8899], ["O", 0.1894, 0.3627, 0.7055], ["O", 0.5708, 0.5068, 0.2797], ["O", 0.7869, 0.1128, 0.6395], ["O", 0.3071, 0.6991, 0.3766], ["O", 0.8121, 0.608, 0.3065], ["Al", 0.3622, 0.1713, 0.3909], ["Al", 0.7887, 0.7647, 0.6358], ["O", 0.9466, 0.9506, 0.7906], ["O", 0.1647, 0.8693, 0.6411], ["Al", 0.1489, 0.6425, 0.3427], ["O", 0.2508, 0.6643, 0.2825], ["Ga", 0.784, 0.1373, 0.5166], ["O", 0.3254, 0.866, 0.5597], ["O", 0.437, 0.7238, 0.5048], ["O", 0.4564, 0.8821, 0.6649], ["Ga", 0.7986, 0.7975, 0.8725], ["Al", 0.6928, 0.4272, 0.6422], ["Al", 0.6166, 0.0741, 0.4346], ["O", 0.0014, 0.023, 0.4419], ["Al", 0.5548, 0.5726, 0.8045], ["O", 0.4113, 0.5354, 0.6088], ["O", 0.829, 0.9895, 0.3595], ["Al", 0.9293, 0.9492, 0.727], ["O", 0.0077, 0.5972, 0.3865], ["Al", 0.6483, 0.3703, 0.8419], ["O", 0.9561, 0.7911, 0.8581], ["Al", 0.1809, 0.951, 0.7013], ["Al", 0.6234, 0.5849, 0.4048], ["O", 0.746, 0.7422, 0.4579], ["O", 0.3104, 0.2417, 0.4429], ["Al", 0.1967, 0.2215, 0.6684], ["O", 0.7753, 0.3956, 0.5916], ["Al", 0.0707, 0.919, 0.8144], ["Al", 0.458, 0.948, 0.735], ["O", 0.7755, 0.0767, 0.4512], ["O", 0.2527, 0.1262, 0.6205], ["Al", 0.1135, 0.96, 0.5934], ["O", 0.786, 0.3133, 0.3934], ["O", 0.7014, 0.7142, 0.3629], ["Ga", 0.3712, 0.6352, 0.3221], ["O", 0.0085, 0.4499, 0.4624], ["O", 0.9202, 0.293, 0.5482], ["O", 0.2499, 0.0014, 0.3966], ["O", 0.2961, 0.6684, 0.612], ["O", 0.0039, 0.1759, 0.2858], ["O", 0.6862, 0.5811, 0.6292], ["O", 0.7041, 0.446, 0.4942], ["Ga", 0.8575, 0.432, 0.7499], ["O", 0.5548, 0.1975, 0.8594], ["O", 0.6739, 0.2143, 0.4849], ["O", 0.2287, 0.0409, 0.8315], ["Al", 0.6991, 0.6915, 0.2969], ["O", 0.1014, 0.8437, 0.7536], ["O", 0.1409, 0.7902, 0.319], ["O", 0.2926, 0.4446, 0.31], ["Ga", 0.1582, 0.1251, 0.4819], ["O", 0.631, 0.2949, 0.2979], ["O", 0.5155, 0.3689, 0.5722], ["O", 0.4703, 0.4601, 0.3769], ["O", 0.2958, 0.7702, 0.7462], ["Al", 0.2294, 0.4766, 0.6052], ["Al", 0.4207, 0.3962, 0.3155], ["O", 0.545, 0.8496, 0.7563], ["O", 0.6504, 0.6541, 0.5396], ["O", 0.8111, 0.005, 0.727], ["Al", 0.7729, 0.1284, 0.7025], ["O", 0.04, 0.594, 0.5477], ["Ga", 0.2716, 0.6828, 0.5379], ["O", 0.8021, 0.4936, 0.8801], ["Ga", 0.711, 0.9136, 0.7855], ["Al", 0.8773, 0.6281, 0.3665], ["O", 0.5469, 0.7467, 0.3082], ["O", 0.0928, 0.0492, 0.697], ["Al", 0.4242, 0.2103, 0.6041], ["O", 0.6769, 0.7501, 0.8159], ["Al", 0.9272, 0.6282, 0.8421], ["Ga", 0.6379, 0.3078, 0.5408], ["O", 0.4661, 0.9546, 0.4646], ["O", 0.9404, 0.8736, 0.6076], ["O", 0.0641, 0.4595, 0.3329], ["Al", 0.5499, 0.5342, 0.5849], ["Al", 0.3827, 0.7692, 0.4414], ["O", 0.3605, 0.3024, 0.6982], ["O", 0.3862, 0.5359, 0.7881], ["O", 0.4034, 0.6114, 0.6979], ["O", 0.659, 0.8144, 0.6245], ["O", 0.0839, 0.0086, 0.3153], ["O", 0.8628, 0.0414, 0.5535], ["O", 0.4812, 0.2497, 0.7773], ["O", 0.5212, 0.5395, 0.4613], ["O", 0.7359, 0.5199, 0.4056], ["O", 0.2189, 0.7122, 0.4723], ["Al", 0.757, 0.6204, 0.4992], ["Al", 0.6912, 0.3577, 0.4355], ["O", 0.537, 0.2251, 0.4055], ["O", 0.3571, 0.0375, 0.7083], ["O", 0.7474, 0.3253, 0.8002], ["O", 0.6274, 0.106, 0.7332], ["O", 0.7803, 0.4852, 0.6976], ["O", 0.6071, 0.0385, 0.3697], ["Ga", 0.6473, 0.8517, 0.3636], ["O", 0.2527, 0.4652, 0.4373], ["Al", 0.4532, 0.2178, 0.7149], ["Al", 0.7018, 0.4564, 0.2738], ["O", 0.7243, 0.0588, 0.8231], ["Ga", 0.0619, 0.4151, 0.6981], ["O", 0.8117, 0.8512, 0.2735], ["Al", 0.0424, 0.6198, 0.482], ["Al", 0.1226, 0.9107, 0.3559], ["Ga", 0.3938, 0.6868, 0.7587], ["Al", 0.5742, 0.7079, 0.4835], ["O", 0.5505, 0.7885, 0.4236], ["Al", 0.3989, 0.1141, 0.8224], ["Ga", 0.4705, 0.7233, 0.6442], ["Al", 0.6289, 0.1415, 0.8036], ["Ga", 0.0159, 0.2024, 0.5669], ["Al", 0.9523, 0.443, 0.581], ["O", 0.1415, 0.0075, 0.5299], ["H", 0.2084, 0.6003, 0.2557], ["H", 0.1823, 0.8156, 0.2863], ["H", 0.7771, 0.3882, 0.2058], ["H", 0.1659, 0.0981, 0.3111], ["H", 0.8092, 0.9667, 0.9251], ["H", 0.6346, 0.5802, 0.8968], ["H", 0.7733, 0.5393, 0.9046], ["H", 0.7661, 0.0577, 0.8552]]}, "definitions": "The barrier for holes is the channel's valence edge less the insulator's, and that for electrons is the insulator's conduction edge less the channel's. By our own rule, the glass's valence edge passes over one filled level for every 20 anions, which in oxides usually puts it 0.2 to 0.7 eV under the highest, and with nitrogen can put it further. Its conduction edge passes over up to as many empty levels that are spread over fewer than ten atoms.", "run_times": ["r²SCAN and HSE06 on the channel in our DFT code, 2 runs (3 to 12 atoms): 24 to 45 s each on 16 vCPUs (AMD EPYC, Intel Xeon).", "melt, quench and vibrations of the glass with PET-MAD, 6 runs (125 atoms): 1,809 to 3,033 s each on 4 vCPUs (AMD EPYC, Intel Xeon).", "r²SCAN relaxation of the glass in our DFT code, 6 runs (125 atoms): 130 to 569 s each on 16 vCPUs (AMD EPYC).", "levels of the glass in our DFT code, once with HSE06 and twice with dielectric-dependent PBE0, 6 runs (125 atoms): 205 to 572 s each on 16 vCPUs (AMD EPYC, Intel Xeon).", "melt and quench of the film with PET-MAD, 16 runs (162 atoms): 1,930 to 3,237 s each on 4 vCPUs (AMD EPYC).", "relaxation of the sheet on the film with PET-MAD and D3, 16 runs (198 atoms): 364 to 980 s each on 4 vCPUs (AMD EPYC).", "r²SCAN+rVV10 relaxation of the stack in our DFT code, 16 runs (198 atoms): 70 to 210 s each on 16 vCPUs (AMD EPYC, Intel Xeon)."]}